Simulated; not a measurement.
{"formula": "Cs2Sb", "space_group": "Pnma", "property": "an insulator's optical gap, which is its quasiparticle gap less the exciton's binding", "method": {"name": "G₀W₀ with the Wannier–Mott model, starting from the crystal as relaxed in r²SCAN+rVV10", "program": "dft", "as_run": ["Optical gap by G₀W₀, with the Wannier–Mott model in place of the Bethe–Salpeter equation, in the DFT code, from r²SCAN's states on its structure from r²SCAN+rVV10. Spin–orbit coupling, phonons and the ions' screening are left out."], "by_quantity": ["optical gap: G₀W₀ and the Wannier–Mott model, for the lowest exciton, which may be dark or indirect; estimated for the indirect exciton, with the direct one at 1.15 eV, and with the binding by the Wannier–Mott model"], "in_general": "The lowest singlet exciton's binding energy is taken off G₀W₀'s gap from r²SCAN, which copper can make 1 eV too low. Spin–orbit coupling, phonons and the ions' screening are left out. The result missed 45 measured optical gaps above 3 eV by 0.4 eV on average, against HSE06's 0.8. It was 0.3 eV too high in d⁰ and f⁰ oxides under 5 eV, probably partly because our basis is incomplete, and averaged 0.3 too low above 5 eV. The DFT code calculates the quasiparticle levels and solves the equation. Our own scripts extrapolate both in k-points and basis, subtract the binding from the gap, and use the Wannier–Mott formula for an exciton that is too wide.", "caveats": ["No parameter was fitted to measurement, but r²SCAN is G₀W₀'s usual start here because it came nearest to measured gaps in tests, which may have included this crystal."]}, "notes": ["Optical gap by G₀W₀, with the Wannier–Mott model in place of the Bethe–Salpeter equation, in the DFT code, from r²SCAN's states on its structure from r²SCAN+rVV10. Spin–orbit coupling, phonons and the ions' screening are left out."], "caution": "Some of these results are doubtful; see the notes after them.", "structure": {"cell": {"a": 16.051, "b": 6.346, "c": 11.129}, "sites": [["Cs", "4c", 0.0048, 0.25, 0.1727], ["Cs", "4c", 0.207, 0.25, 0.9123], ["Cs", "4c", 0.255, 0.25, 0.245], ["Cs", "4c", 0.4416, 0.25, 0.918], ["Sb", "4c", 0.1665, 0.25, 0.569], ["Sb", "4c", 0.347, 0.25, 0.5959]], "relaxed_in": "r²SCAN+rVV10", "starting_structure": "a measured one from the Crystallography Open Database"}, "values": {"optical_gap_by_G₀W₀_and_the_Wannier–Mott_model_in_eV": "1.04 (estimated for the indirect exciton, with the direct one at 1.15 eV, and with the binding by the Wannier–Mott model)", "energy_of_the_lowest_direct_exciton_by_G₀W₀_and_the_Wannier–Mott_model_in_eV": 1.15, "excess_of_the_least_direct_gap_over_the_band_gap_by_G₀W₀_before_the_exciton_in_eV": 0.1, "binding_energy_of_the_exciton_that_the_optical_gap_counts_in_eV": "0.17 (by the Wannier–Mott model)", "band_gap_by_G₀W₀_before_the_exciton_in_eV": 1.21, "is_found_to_have_a_dark_or_weak_lowest_exciton_with_no_bright_line_within_0.4_eV_(counted_as_no_if_its_brightness_isn't_calculated)": false}, "notes_on_the_results": {"notes": ["Band gap by G₀W₀: 1.21 eV, indirect, from a point near k = (0.37, 0.26, 0) to Γ. At their nearest, the two edges' k-points lie 0.30 Å⁻¹ apart. The least direct gap is 1.32 eV, at Γ. Here k is in the reciprocal axes of the conventional cell.", "The exciton is too wide for the equation's k-meshes, so its binding there isn't settled. The Wannier–Mott model stands in, with r²SCAN's masses and an electronic permittivity of 6.50 by perturbation theory. It gives a binding energy of 0.17 eV. The exciton's brightness isn't calculated.", "Optical gap: 1.04 eV, with a numerical error of about 0.10 eV. That is an estimate of the indirect exciton's energy. Only the direct exciton is calculated, which lies at 1.15 eV, and the indirect one is taken to be bound as strongly. Light makes an indirect exciton only with a phonon, so absorption begins weakly.", "Spin–orbit coupling narrows r²SCAN's gap by 0.07 eV, which isn't included."], "on_the_method": {"caveats": ["The exciton is too wide for the equation's k-meshes, so its binding there isn't settled. The Wannier–Mott model stands in, with r²SCAN's masses and an electronic permittivity of 6.50 by perturbation theory. It gives a binding energy of 0.17 eV.", "Optical gap: 1.04 eV, with a numerical error of about 0.10 eV. That is an estimate of the indirect exciton's energy."], "uncertainty_of_the_calculation": {"optical gap": "0.1 eV"}}}, "run_times": {"this_calculation": ["G₀W₀@r²SCAN quasiparticle energies with their ground state, 3 runs (24 atoms): from 51 s (2 k-points, 2,706 bands, 100 eV screening cutoff) to 2.4 min (2 k-points, 2,926 bands, 105 eV screening cutoff) on 16 vCPUs (AMD EPYC), summing to 4.8 min.", "G₀W₀@r²SCAN quasiparticle energies with their ground state, 3 runs (24 atoms): from 1.9 min (8 k-points, 2,706 bands, 100 eV screening cutoff) to 24 min (2 k-points, 10,948 bands, 260 eV screening cutoff) on 60 vCPUs, summing to 33 min.", "r²SCAN+rVV10 single point with band energies (24 atoms, 24 k-points, bands at 2 k-points): 29 s on 16 vCPUs (Intel Xeon).", "r²SCAN single point (24 atoms, 8 k-points): 16 s on 4 vCPUs (AMD EPYC).", "r²SCAN single point (24 atoms, 36 k-points): 10 s on 16 vCPUs (AMD EPYC).", "r²SCAN single point with band energies, 6 runs (24 atoms): from 10 s (24 k-points, bands at 2 k-points) to 30 s (36 k-points, bands at 53 k-points) on 16 vCPUs (AMD EPYC), summing to 1.7 min.", "r²SCAN DFPT permittivity and Born charges with their ground state (24 atoms, 72 k-points, 144-point k-mesh for the field's response in a reduced basis): 15 min on 32 vCPUs (AMD EPYC).", "BSE@r²SCAN singlet and triplet excitons with their ground state and RPA screening, 4 runs (24 atoms, 16 valence and 8 conduction bands, 910 empty bands in the screening, 50 eV screening cutoff): from 2.1 min (6 k-points) to 21 min (24 k-points) on 16 vCPUs (AMD EPYC), summing to 30 min.", "r²SCAN+SOC single point with band energies (24 atoms, 16 k-points, with a search for the band edges over many further k-points): 84 s on 16 vCPUs (AMD EPYC).", "Together these used 51 vCPU-hours."]}}